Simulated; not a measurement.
{"formula": "Gd3Fe4CmO12", "space_group": "Pm", "property": "electric field gradients and quadrupole couplings", "method": {"name": "r²SCAN+U (U = 2.5 eV on Fe)", "program": "dft", "known_error": "In our tests on 74 crystals, none a known magnet or with a U, 83 quadrupole couplings lay typically 10% from the measured ones, but small ones can be far off, and in four salts with nearly degenerate d orbitals Fe's Mössbauer splittings were mostly 1.6 to 3 times too large."}, "notes": ["The gradients are for atoms at rest. Vzz is the tensor's principal value of largest size. A coupling is the size of eQVzz/h, for the isotope's tabulated quadrupole moment Q (Stone, IAEA, INDC(NDS)-0833, 2021). A site's number counts its element's sites in the structure's order.", "Spin–orbit coupling is left out, which can move the gradients at and beside Gd and Cm. In our tests it moved some heavy elements' by next to nothing, and Bi's in Bi₂Se₃ by over half.", "The gradient at Gd1, Gd2 and Gd3 is less sure than the known error says: in our tests on three metals, Gd's was 0.4 to 1.6 times the measured one.", "The remaining notes are on the crystal's structure and ground state.", "Nearly all the compounds of Cm from which the hull is built are copies of like elements' compounds, so a missing competing phase is likelier than usual.", "In our tests on oxides, the gap in r²SCAN with a U missed measured ones by 0.5 eV on average, and was about as often too wide as too narrow.", "With spin–orbit coupling a gap in r²SCAN+U is usually too narrow, so it needn't be nearer the real one than the gap without.", "r²SCAN+U can choose the wrong magnetic order, or give one to a crystal that really has none."], "caution": "The crystal's structure or ground state is in some doubt; see the notes after the results.", "structure": {"cell": {"a": 5.366, "b": 7.704, "c": 5.622, "beta": 89.95}, "sites": [["Gd", "1a", 0, 0, 0], ["Gd", "1a", 0.4674, 0, 0.5018], ["Gd", "1b", 0.5, 0.5, 0.6269], ["Fe", "2c", 0.4835, 0.2486, 0.064], ["Fe", "2c", 0.9832, 0.249, 0.5634], ["Cm", "1b", 0.9675, 0.5, 0.1238], ["O", "1a", 0.5879, 0, 0.0999], ["O", "1a", 0.8801, 0, 0.5979], ["O", "1b", 0.0867, 0.5, 0.5356], ["O", "1b", 0.3877, 0.5, 0.03], ["O", "2c", 0.1811, 0.1951, 0.2635], ["O", "2c", 0.2845, 0.1953, 0.7646], ["O", "2c", 0.679, 0.3023, 0.3667], ["O", "2c", 0.7835, 0.3003, 0.8622]], "relaxed_in": "r²SCAN+U (U = 2.5 eV on Fe)", "starting_structure": "a guess, made by putting other elements into another crystal's structure, with its cell estimated from like compounds, by learned potentials and a fit to DFT's volumes"}, "values": {"sites": {"Gd1": {"Vzz_1e21_V_per_m2": -13.8, "asymmetry": 0.28, "isotope": "155Gd", "quadrupole_coupling_size_MHz": 423, "highest_NQR_line_MHz": 214}, "Gd2": {"Vzz_1e21_V_per_m2": -14.3, "asymmetry": 0.19, "isotope": "155Gd", "quadrupole_coupling_size_MHz": 439, "highest_NQR_line_MHz": 221}, "Gd3": {"Vzz_1e21_V_per_m2": -14.5, "asymmetry": 0.15, "isotope": "155Gd", "quadrupole_coupling_size_MHz": 447, "highest_NQR_line_MHz": 224}, "Fe1": {"Vzz_1e21_V_per_m2": 1.41, "asymmetry": 0.77}, "Fe2": {"Vzz_1e21_V_per_m2": 1.07, "asymmetry": 0.55}, "Cm": {"Vzz_1e21_V_per_m2": null}, "O1": {"Vzz_1e21_V_per_m2": 4.11, "asymmetry": 0.19, "Vzz_axis": "along b", "isotope": "17O", "quadrupole_coupling_size_MHz": 2.54, "highest_NQR_line_MHz": 0.757}, "O2": {"Vzz_1e21_V_per_m2": 4.1, "asymmetry": 0.23, "Vzz_axis": "along b", "isotope": "17O", "quadrupole_coupling_size_MHz": 2.54, "highest_NQR_line_MHz": 0.753}, "O3": {"Vzz_1e21_V_per_m2": 4.0, "asymmetry": 0.2, "Vzz_axis": "along b", "isotope": "17O", "quadrupole_coupling_size_MHz": 2.48, "highest_NQR_line_MHz": 0.737}, "O4": {"Vzz_1e21_V_per_m2": 4.16, "asymmetry": 0.22, "Vzz_axis": "along b", "isotope": "17O", "quadrupole_coupling_size_MHz": 2.58, "highest_NQR_line_MHz": 0.766}, "O5": {"Vzz_1e21_V_per_m2": 3.98, "asymmetry": 0.62, "Vzz_axis": "at 19° to its shortest bond (to Fe)", "isotope": "17O", "quadrupole_coupling_size_MHz": 2.47, "highest_NQR_line_MHz": 0.695}, "O6": {"Vzz_1e21_V_per_m2": 4.06, "asymmetry": 0.56, "Vzz_axis": "at 19° to its shortest bond (to Fe)", "isotope": "17O", "quadrupole_coupling_size_MHz": 2.51, "highest_NQR_line_MHz": 0.714}, "O7": {"Vzz_1e21_V_per_m2": 3.95, "asymmetry": 0.63, "Vzz_axis": "at 19° to its shortest bond (to Fe)", "isotope": "17O", "quadrupole_coupling_size_MHz": 2.44, "highest_NQR_line_MHz": 0.687}, "O8": {"Vzz_1e21_V_per_m2": 3.96, "asymmetry": 0.63, "Vzz_axis": "at 18° to its shortest bond (to Fe)", "isotope": "17O", "quadrupole_coupling_size_MHz": 2.45, "highest_NQR_line_MHz": 0.689}}}, "ground_state": {"method": "r²SCAN+U", "program": "dft", "energy_above_hull_meV_per_atom": 1, "magnetic_order": "ferrimagnetic", "kind_of_order_is_decided_in_this_method": false}, "notes_on_the_results": {"notes": ["In 10²¹ V/m², Vzz comes out as −30.1 (asymmetry 0.06) at Cm. That isn't given as a value, since the f shell may be partly filled, and this calculation can't be relied on for which of its orbitals are filled.", "By Löwdin's projections, O1's p orbital along the axis of Vzz holds 1.66 electrons, and the two across it 1.72 each on average; O2's p orbital along the axis of Vzz holds 1.66 electrons, and the two across it 1.71 each on average; O4's p orbital along the axis of Vzz holds 1.66 electrons, and the two across it 1.71 each on average. These counts move charge from anions to cations, so they compare only between sites with like neighbours, and to about 0.03 electron. In our tests an imbalance of under 0.2 electron followed the gradient poorly.", "The gradients are those of the magnetic state, whose order, uneven filling of the orbitals or slight distortion can give a site a gradient or an asymmetry that the structure's symmetry forbids. Where it makes a site's atoms differ, the largest is given. Vzz runs from +1.36 to +1.41 at Fe1. An NQR line leaves out the hyperfine field of that order, which would split it.", "The remaining notes are on the crystal's structure and ground state.", "The magnetic order is undecided, since the lowest states are too close to rank with confidence."]}, "run_times": {"this_property": ["r²SCAN+U single point with electric field gradients (20 atoms, 168 k-points, spin-polarised): 86 s on 16 vCPUs (AMD EPYC).", "r²SCAN+U single point (20 atoms, 168 k-points, spin-polarised): 90 s on 16 vCPUs (AMD EPYC).", "Together these used 47 vCPU-minutes."]}}